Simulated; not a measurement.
{"formula": "InIr2O6", "space_group": "P2_1/m", "property": "electric field gradients and quadrupole couplings", "method": {"name": "r²SCAN", "program": "dft", "known_error": "These runs use the DFT code's usual PAW data, as the ground state did."}, "notes": ["The gradients are for atoms at rest. Vzz is the tensor's principal value of largest size. A coupling is the size of eQVzz/h, for the isotope's tabulated quadrupole moment Q (Stone, IAEA, INDC(NDS)-0833, 2021). A site's number counts its element's sites in the structure's order.", "Spin–orbit coupling is left out, which can move the gradients at and beside In and Ir. In our tests it moved some heavy elements' by next to nothing, and Bi's in Bi₂Se₃ by over half.", "The gradients are those of the magnetic state, whose order, uneven filling of the orbitals or slight distortion can give a site a gradient or an asymmetry that the structure's symmetry forbids. Where it makes a site's atoms differ, the largest is given. An NQR line leaves out the hyperfine field of that order, which would split it.", "The remaining notes are on the crystal's structure and ground state.", "The ground state's band edges weren't searched for again with spin–orbit coupling, so its gap with that may be too wide. The ground state's two gaps alone don't show whether spin–orbit coupling has inverted the bands.", "The gap of an oxide of Zn, Cd, In or tetravalent Sn in r²SCAN is often half the real one.", "r²SCAN can choose the wrong magnetic order, or give one to a crystal that really has none."], "caution": "The crystal's structure or ground state is in some doubt; see the notes after the results.", "structure": {"cell": {"a": 4.738, "b": 8.922, "c": 4.893, "beta": 90.66}, "sites": [["In", "2e", 0.0108, 0.25, 0.2085], ["Ir", "4f", 0.4977, 0.0781, 0.7201], ["O", "2e", 0.2744, 0.25, 0.5684], ["O", "2e", 0.7132, 0.25, 0.8717], ["O", "4f", 0.2382, 0.5794, 0.5864], ["O", "4f", 0.2855, 0.077, 0.0597]], "relaxed_in": "r²SCAN", "starting_structure": "a calculated one from the Alexandria database"}, "values": {"sites": {"In": {"Vzz_1e21_V_per_m2": -5.01, "asymmetry": 0.03, "isotope": "115In", "quadrupole_coupling_size_MHz": 93.5, "highest_NQR_line_MHz": 15.6}, "Ir": {"Vzz_1e21_V_per_m2": -25.4, "asymmetry": 0.45, "Vzz_axis": "towards a neighbouring O", "isotope": "191Ir", "quadrupole_coupling_size_MHz": 502, "highest_NQR_line_MHz": 259}, "O1": {"Vzz_1e21_V_per_m2": -10.3, "asymmetry": 0.38, "isotope": "17O", "quadrupole_coupling_size_MHz": 6.37, "highest_NQR_line_MHz": 1.86}, "O2": {"Vzz_1e21_V_per_m2": -10.9, "asymmetry": 0.16, "isotope": "17O", "quadrupole_coupling_size_MHz": 6.77, "highest_NQR_line_MHz": 2.02}, "O3": {"Vzz_1e21_V_per_m2": -12.1, "asymmetry": 0.04, "isotope": "17O", "quadrupole_coupling_size_MHz": 7.5, "highest_NQR_line_MHz": 2.25}, "O4": {"Vzz_1e21_V_per_m2": -10.8, "asymmetry": 0.25, "isotope": "17O", "quadrupole_coupling_size_MHz": 6.68, "highest_NQR_line_MHz": 1.98}}}, "ground_state": {"method": "r²SCAN", "program": "dft", "energy_above_hull_meV_per_atom": 88, "magnetic_order": "antiferromagnetic"}, "notes_on_the_results": {"notes": ["By Löwdin's projections in the DFT code, Ir's d orbitals hold 6.91 electrons, and dxy + dx²−y² − (dxz + dyz)/2 − dz² is −0.39, with z along the axis of Vzz. These counts move charge from anions to cations, so they compare only between sites with like neighbours, and to about 0.03 electron. A positive imbalance makes Vzz more positive, but uneven p orbitals, which aren't counted, often outweigh it.", "The gradient at Ir is less sure than the known error says.", "The remaining notes are on the crystal's structure and ground state.", "The crystal's relaxation began in space group P-31m with 9 atoms in the primitive cell, and didn't keep that symmetry.", "The pattern of the opposed spins is in doubt, since the order that was lowest in rougher runs seems to lack a change of structure by which the ground state gained.", "Against the structure on which the magnetic orders were first compared, the lowest one's relaxation strains the crystal by up to 2.8% and shifts atoms by up to 0.21 Å."]}, "run_times": {"this_property": ["r²SCAN single point with electric field gradients (36 atoms, 96 k-points, spin-polarised): 41 s on 16 vCPUs (Intel Xeon).", "r²SCAN single point (36 atoms, 96 k-points, spin-polarised): 46 s on 16 vCPUs (AMD EPYC).", "Together these used 23 vCPU-minutes."]}}